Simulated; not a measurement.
{"formula": "Ba2Mg3Zn", "space_group": "R-3m", "property": "magnetic ground state among collinear orders", "method": {"name": "r²SCAN", "program": "dft", "known_error": "On metals with no moment on V to Ni or in an f shell in our tests, it told rightly whether a magnet has a net moment or is an antiferromagnet in 4 of 7, gave moments to 7 of 18 that have no magnetic order, and made weak magnets' moments several times too large. Its competing phases and elements may have used any of our builds. Put on one zero, their energies agreed within 0.13 meV per atom in nine of ten, but about one magnetic run in fifty ended in another state."}, "notes": ["The moments are spins alone, and a site's is that within a sphere whose radius is about 0.4 of its atom's shortest bond."], "caution": "Some of these results are doubtful; see the notes after them.", "values": {"magnetic_order": "ferromagnetic", "kind_of_order_is_decided_in_this_method": false, "net_moment_μB_per_formula_unit": 0.45, "magnetisation_T": 0.028, "site_moments_μB": {"Ba": 0.05, "Zn": 0.05}, "spin_polarisation_at_fermi_level_percent": -4, "list_of_orders": [{"order": "parallel spins", "energy_meV_per_magnetic_atom": -5.2}, {"order": "no moments", "energy_meV_per_magnetic_atom": 0}]}, "structure": {"cell": {"a": 6.417, "c": 15.988}, "sites": [["Ba", "6c", 0, 0, 0.3726], ["Mg", "9d", 0.5, 0, 0.5], ["Zn", "3a", 0, 0, 0]], "relaxed_in": "r²SCAN", "starting_structure": "a calculated one from the Alexandria database"}, "ground_state": {"method": "r²SCAN", "program": "dft", "energy_above_hull_meV_per_atom": 59}, "notes_on_the_results": {"notes": ["By their coarse meshes of k-points, the list's energies can be several meV off.", "The polarisation is averaged over about 0.1 eV, and is negative since it favours the minority spin.", "The magnetic order is undecided, since the lowest states are too close to rank with confidence. One of them has no moments, and the values are for another. DFT often gives a metal weak moments that the real one lacks, so this one's may not be real.", "This is the lowest state found from seven collinear starts. The list's distances and energies, per Zn, are from rougher runs with fewer k-points, on the structure relaxed from parallel spins. With the full k-points, and relaxed only where that promised a gain, the best other state lies 2.9 meV per Zn higher. Most of the moment lies outside the spheres of the atoms that count as magnetic, so these energies aren't couplings between those atoms' spins."]}}